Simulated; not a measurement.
{"subject": "A step of wet etching: the Zr–O bond of ZrF₃–OZr(OH)₃, attacked in water by HF with H₃O⁺, with 3 further water molecules", "context": "The cluster is a free molecule that stands for one site of ZrO₂, with no lattice to hold it. A metal starts with at most four neighbours here, fewer than it has in many solids, and so may react far more easily than its film. Its levels include its uptake of water, which is taken to be fast, so they aren't like for like with a nonmetal's. It can take up only the case's own few waters, which it shares with any second metal, so it may still have too few. The etchant is met in acidified HF. Clusters and etchants are crossed systematically, so this needn't be a workable etch, and one step's rate isn't a film's etch rate.", "cluster_smiles": "[OH][Zr]([OH])([OH])[O:2][Zr:1]([F])([F])[F]", "etchant_smiles": "[FH:3].[OH3+]", "numbered_atoms": "1 is the centre, 2 leaves it, and 3 or an atom like it attacks. Protons on N, O, S and halogens are free to move, so the names are of the starting forms.", "total_charge": 1, "method": {"search": "A learned potential (OrbMol-v2), with a correction for the solvent that we fitted to DFT, searched at random for the complexes, intermediates and saddles, with protons passing directly or by way of the other molecules. It kept only paths on which the named etchant breaks the named bond, though a water may bind the centre too, and which leave the cluster's other bonds whole. So an attack by another of the molecules, on another bond or on a capping group may be faster. It also left out structures with a further bridge to a metal, which can be much lower. Most of that search ran on a quicker network that we taught to copy the potential, which then refined the lowest. A second search tried more of the waters on each metal, and other ways of sharing them and their protons, at the minima and saddles of the likelier paths, and a third did so again at those that then seemed to decide the barrier. DFT converged those that seemed clearly lower, and ωB97M-V chose among them. B3LYP-D4 binds each of a metal's ligands about 10 kJ/mol more weakly than ωB97M-V. That, and its liking for H₃O⁺, were then allowed for in choosing those forms, the paths and the side wells. All structures are closed shells, so no path by way of radicals, or of the solid's own electrons and holes, was searched.", "structures_and_vibrations": "B3LYP-D4 in PySCF, in a C-PCM continuum of water with SMD's radii (but at least 2 Å for metals), then converged the lowest candidates, followed each saddle downhill to both its ends by relaxations in short steps, and gave the vibrations, by differences of its forces. Its basis is def2-SVP on H to F, and def2-TZVP on heavier atoms without the main groups' f functions, with diffuse functions on N, chalcogens and halogens. Every structure, vibration and energy here is from DFT or beyond. ", "energies": "Final energies are single points by PySCF, in the def2-TZVPD basis with density fitting, in SMD's continuum of water at 25 °C, with SMD18's radii for Br and I and at least 2 Å for each metal. Elements past Kr have def2's scalar-relativistic core potentials, and there is no other relativity, no spin–orbit coupling and no counterpoise correction. The second continuum is C-PCM, with 1.2 times the van der Waals radii (1.32 Å for H, and at least 2.4 Å for metals) and no surface tensions. The values in a vacuum are on the same structures. There most ions with two or more negative charges don't bind their last electrons, which only the basis holds in. CCSD(T) is a composite estimate of its basis limit in a vacuum, with ωB97M-V's solvation energy added: Hartree–Fock in quadruple zeta, MP2's correlation extrapolated from triple and quadruple zeta (both by PySCF), and Psi4's DLPNO-CCSD(T) less its local MP2 in triple zeta, with its normal cut-offs, but for a tight one on pairs and looser ones on triples. The bases are jun-cc-pV(n+d)Z for H, B to F and Al to Cl, cc-pwCVnZ for the d block, and aug-cc-pwCVnZ less its highest diffuse shell for the heavier p block, with core potentials from Cu on. The d block's outer cores and the heavier p block's d shells are correlated, and other cores are frozen. On 14 small reactions of ours, the local approximation was 0.014 eV (0.6% of their mean size) from canonical CCSD(T) on average, and at most 0.04 eV (3%), and bound every complex a little too weakly.", "charges_and_bond_orders": "Charges, Wiberg's bond orders (both in intrinsic atomic orbitals) and frontier levels are ωB97M-V's in SMD. Atoms are numbered by their lines in that point's own structure, and angles are in degrees.", "free_energies": "A free energy adds to each method's energy the zero-point and thermal terms of a rigid rotor and harmonic oscillator, with Grimme's free-rotor entropy for soft modes, at 1 mol/L. Each state is the lowest arrangement that was found for it, with no symmetry number or entropy of conformers, so values are for one bond. Changes of conformer and of hydrogen bonds, the moves of protons away from an intermediate's centre or within the reactants' and products' complexes, and a metal's uptake of water are all taken to be fast.", "barriers_and_rates": "The barrier is the largest rise in free energy along the path, from the separate reactants, their complex, or any intermediate that is reached before that rise's top. B3LYP-D4, with estimated thermal terms, judges which minima off the path are so reached. But where such a minimum seemed deep enough to raise the barrier, and its way in lay within about 30 kJ/mol of that top, ωB97M-V at 25 °C settles it for all methods. Every method's barrier is along the path that is lowest by ωB97M-V, which needn't be its own lowest. Rates are Eyring's, with no tunnelling or recrossing. The continuum is that of pure water at 25 °C at every temperature, which is a rough stand-in for a hot or concentrated bath, and its own entropy is counted in the energy. Bringing molecules together costs a gas's entropy here, so a barrier from the separate reactants probably grows too fast with temperature, by roughly 15 kJ/mol in 100 K, and these rates give no reliable activation energy."}, "known_errors": "These calculations missed their check against measurements, in every method. On 31 measured rates of molecules in water, ωB97M-V's barriers are 13 kJ/mol (17%) off on average, which is over a hundredfold in rate. It orders 49 of 53 clearly different pairs of molecules' rates rightly, but its differences are about as far off as the measured ones are large. Against 19 etch rates of Si, Ge and their compounds, each taken as one site's barrier, it's 27 kJ/mol (30%) off, and orders only 16 of 21 clear pairs rightly, so it doesn't predict selectivities. Its 22 activation energies are 30 kJ/mol (51%) too low on average. No molecule tested an oxidation, fluoride's attack on Si, or any bond of Si or Ge but Si–O, and nothing tested HfO₂, ZrO₂, a low-k film or any III–V compound but AlN. For metals, ωB97M-V's barriers are 15 kJ/mol (29%) too low on average for eight exchanges on dissolved Al and Ga. Against nine etch rates of metals' oxides they are 44 (54%) too low, and order only 8 of 14 clear pairs rightly. In our own tests, three new searches in place of the one, with an earlier and less thorough way of following them up, moved 102 barriers by 4 kJ/mol (6%) on average, 13 of them by over 10, and by at most 26. Converging and vibrating the structures again in a triple-zeta basis on every atom moved 21 smaller cases' barriers by 1.2 kJ/mol (1.4%) on average, and by at most 4. The forces leave out the grid's response. Adding it, on a finer grid, moved 34 structures' free energies by 0.3 kJ/mol on average (0.4% of a typical barrier), and by at most 3.", "separate_reactants": {"about": "The zero of every level is the cluster alone at 1 mol/L, and the etchant together with its waters at 1 mol/L, each in the continuum. That leaves out the coming together of HF and H₃O⁺ from a dilute bath, whose free energy is +21 kJ/mol by ωB97M-V at 1 mol/L, from three waters round each. Its metal has taken up no more water there, so the other levels include any that it then binds.", "cluster": {"centre": "Zr6", "centre's_charge": 2.01, "centre's_neighbours": [{"atoms": "Zr6–O5", "group": "O(Zr), which leaves", "length_ang": 1.915, "bond_order": 1.05, "charge": -0.82, "hydrogen_bonds_accepted": 0}, {"atoms": "Zr6–F7", "group": "F", "length_ang": 1.956, "bond_order": 0.74, "charge": -0.56, "hydrogen_bonds_accepted": 0, "angle_from_the_leaving_atom": 107}, {"atoms": "Zr6–F8", "group": "F", "length_ang": 1.956, "bond_order": 0.73, "charge": -0.56, "hydrogen_bonds_accepted": 0, "angle_from_the_leaving_atom": 108}, {"atoms": "Zr6–F9", "group": "F", "length_ang": 1.955, "bond_order": 0.73, "charge": -0.56, "hydrogen_bonds_accepted": 0, "angle_from_the_leaving_atom": 108}], "highest_filled_eV": -11.29, "lowest_empty_eV": 0.469, "imaginary_modes_counted_as_real_per_cm": ["26i"]}, "etchant_with_its_waters": {"molecules": "HF + H₃O⁺ + 3 H₂O", "highest_filled_eV": -12.274, "imaginary_modes_counted_as_real_per_cm": ["30i"]}}, "mechanism": "binding first: the metal takes a new group, beside its waters or in place of one, and the bond breaks afterwards", "lowest_path_found": [{"point": "the reactants' complex", "molecules": "Zr₂H₁₃O₈F₃²⁺ + F⁻", "free_energy_at_25_C_kJ_per_mol": {"ωB97M-V": -146.7, "PBE0-D3(BJ)": -109.3, "r²SCAN-D4": -130.4, "LC-ωPBE-D3(BJ)": -134.7, "ωB97M-V in C-PCM": -175.7}, "energy_without_thermal_terms_by_ωB97M-V_kJ_per_mol": -223.1, "centre": "Zr6", "centre's_charge": 1.85, "centre's_neighbours": [{"atoms": "Zr6–O5", "group": "O(Zr), which leaves", "length_ang": 1.975, "bond_order": 0.88, "charge": -0.77, "hydrogen_bonds_accepted": 0}, {"atoms": "Zr6–O4", "group": "OH₂", "length_ang": 2.306, "bond_order": 0.31, "charge": -0.7, "hydrogen_bonds_accepted": 0, "angle_from_the_leaving_atom": 167}, {"atoms": "Zr6–F7", "group": "F", "length_ang": 2.045, "bond_order": 0.54, "charge": -0.59, "hydrogen_bonds_accepted": 1, "angle_from_the_leaving_atom": 98}, {"atoms": "Zr6–F8", "group": "F", "length_ang": 1.986, "bond_order": 0.69, "charge": -0.58, "hydrogen_bonds_accepted": 0, "angle_from_the_leaving_atom": 104}, {"atoms": "Zr6–F9", "group": "F", "length_ang": 2.018, "bond_order": 0.61, "charge": -0.57, "hydrogen_bonds_accepted": 1, "angle_from_the_leaving_atom": 92}, {"atoms": "Zr6–O14", "group": "OH₂", "length_ang": 2.227, "bond_order": 0.39, "charge": -0.73, "hydrogen_bonds_accepted": 0, "angle_from_the_leaving_atom": 84}]}, {"point": "saddle 1", "what": "Between the two ends of its descents, Zr6–F10 forms and H25 moves from F10 to O3.", "unstable_mode_per_cm": "83i", "that_mode_mostly_changes": ["Zr6–F10"], "free_energy_at_25_C_kJ_per_mol": {"ωB97M-V": -116.0, "PBE0-D3(BJ)": -72.9, "r²SCAN-D4": -95.0, "LC-ωPBE-D3(BJ)": -103.3, "ωB97M-V in C-PCM": -147.0}, "energy_without_thermal_terms_by_ωB97M-V_kJ_per_mol": -187.3, "centre": "Zr6", "centre's_charge": 1.91, "centre's_neighbours": [{"atoms": "Zr6–O5", "group": "OH(Zr), which leaves", "length_ang": 2.13, "bond_order": 0.51, "charge": -0.81, "hydrogen_bonds_accepted": 0}, {"atoms": "Zr6–F7", "group": "F", "length_ang": 1.981, "bond_order": 0.7, "charge": -0.57, "hydrogen_bonds_accepted": 0, "angle_from_the_leaving_atom": 150}, {"atoms": "Zr6–F8", "group": "F", "length_ang": 1.958, "bond_order": 0.74, "charge": -0.55, "hydrogen_bonds_accepted": 0, "angle_from_the_leaving_atom": 108}, {"atoms": "Zr6–F9", "group": "F", "length_ang": 1.965, "bond_order": 0.73, "charge": -0.55, "hydrogen_bonds_accepted": 0, "angle_from_the_leaving_atom": 104}, {"atoms": "Zr6–F10", "group": "FH", "length_ang": 2.932, "bond_order": 0.08, "charge": -0.57, "hydrogen_bonds_accepted": 0, "angle_from_the_leaving_atom": 69}, {"atoms": "Zr6–O11", "group": "OH₂", "length_ang": 2.328, "bond_order": 0.3, "charge": -0.7, "hydrogen_bonds_accepted": 0, "angle_from_the_leaving_atom": 77}, {"atoms": "Zr6–O14", "group": "OH₂", "length_ang": 2.275, "bond_order": 0.33, "charge": -0.73, "hydrogen_bonds_accepted": 0, "angle_from_the_leaving_atom": 79}], "other_changing_bonds": [{"atoms": "O3–H25", "length_ang": 1.39, "bond_order": 0.27}, {"atoms": "F10–H25", "length_ang": 1.023, "bond_order": 0.54}], "other_imaginary_modes_counted_as_real_per_cm": ["12i"]}, {"point": "intermediate 1", "what": "an intermediate with the bond whole, and a new group other than water on the metal", "molecules": "Zr₂H₁₁O₇F₄⁺ + H₂O", "free_energy_at_25_C_kJ_per_mol": {"ωB97M-V": -180.7, "PBE0-D3(BJ)": -140.4, "r²SCAN-D4": -159.2, "LC-ωPBE-D3(BJ)": -169.9, "ωB97M-V in C-PCM": -212.2}, "energy_without_thermal_terms_by_ωB97M-V_kJ_per_mol": -262.1, "centre": "Zr6", "centre's_charge": 1.91, "centre's_neighbours": [{"atoms": "Zr6–O5", "group": "OH(Zr), which leaves", "length_ang": 2.187, "bond_order": 0.43, "charge": -0.81, "hydrogen_bonds_accepted": 0}, {"atoms": "Zr6–F7", "group": "F", "length_ang": 1.97, "bond_order": 0.72, "charge": -0.56, "hydrogen_bonds_accepted": 0, "angle_from_the_leaving_atom": 93}, {"atoms": "Zr6–F8", "group": "F", "length_ang": 2.031, "bond_order": 0.58, "charge": -0.57, "hydrogen_bonds_accepted": 1, "angle_from_the_leaving_atom": 85}, {"atoms": "Zr6–F9", "group": "F", "length_ang": 1.981, "bond_order": 0.7, "charge": -0.57, "hydrogen_bonds_accepted": 0, "angle_from_the_leaving_atom": 172}, {"atoms": "Zr6–F10", "group": "F", "length_ang": 2.016, "bond_order": 0.6, "charge": -0.58, "hydrogen_bonds_accepted": 1, "angle_from_the_leaving_atom": 85}, {"atoms": "Zr6–O14", "group": "OH₂", "length_ang": 2.261, "bond_order": 0.35, "charge": -0.73, "hydrogen_bonds_accepted": 0, "angle_from_the_leaving_atom": 87}]}, {"point": "saddle 2", "what": "Between the two ends of its descents, Zr6–O5 breaks.", "unstable_mode_per_cm": "71i", "that_mode_mostly_changes": ["O5–Zr6"], "free_energy_at_25_C_kJ_per_mol": {"ωB97M-V": -140.0, "PBE0-D3(BJ)": -96.9, "r²SCAN-D4": -120.5, "LC-ωPBE-D3(BJ)": -126.6, "ωB97M-V in C-PCM": -179.2}, "energy_without_thermal_terms_by_ωB97M-V_kJ_per_mol": -219.7, "centre": "Zr6", "centre's_charge": 1.91, "centre's_neighbours": [{"atoms": "Zr6–O5", "group": "OH(Zr), which leaves", "length_ang": 3.065, "bond_order": 0.08, "charge": -0.8, "hydrogen_bonds_accepted": 1}, {"atoms": "Zr6–F7", "group": "F", "length_ang": 1.98, "bond_order": 0.7, "charge": -0.57, "hydrogen_bonds_accepted": 0, "angle_from_the_leaving_atom": 143}, {"atoms": "Zr6–F8", "group": "F", "length_ang": 1.977, "bond_order": 0.7, "charge": -0.57, "hydrogen_bonds_accepted": 0, "angle_from_the_leaving_atom": 133}, {"atoms": "Zr6–F9", "group": "F", "length_ang": 1.976, "bond_order": 0.68, "charge": -0.58, "hydrogen_bonds_accepted": 0, "angle_from_the_leaving_atom": 73}, {"atoms": "Zr6–F10", "group": "F", "length_ang": 2.022, "bond_order": 0.58, "charge": -0.57, "hydrogen_bonds_accepted": 1, "angle_from_the_leaving_atom": 79}, {"atoms": "Zr6–O13", "group": "OH₂", "length_ang": 2.317, "bond_order": 0.31, "charge": -0.73, "hydrogen_bonds_accepted": 0, "angle_from_the_leaving_atom": 55}, {"atoms": "Zr6–O14", "group": "OH₂", "length_ang": 2.263, "bond_order": 0.35, "charge": -0.72, "hydrogen_bonds_accepted": 0, "angle_from_the_leaving_atom": 68}]}, {"point": "the products' complex", "molecules": "ZrH₉O₆⁺ + ZrH₄O₂F₄", "free_energy_at_25_C_kJ_per_mol": {"ωB97M-V": -172.7, "PBE0-D3(BJ)": -134.0, "r²SCAN-D4": -153.5, "LC-ωPBE-D3(BJ)": -163.5, "ωB97M-V in C-PCM": -217.2}, "energy_without_thermal_terms_by_ωB97M-V_kJ_per_mol": -241.9, "centre": "Zr6", "centre's_charge": 1.91, "centre's_neighbours": [{"atoms": "Zr6–O5", "group": "OH(Zr), which leaves", "length_ang": 4.245, "bond_order": 0, "charge": -0.8, "hydrogen_bonds_accepted": 1}, {"atoms": "Zr6–F7", "group": "F", "length_ang": 2.036, "bond_order": 0.56, "charge": -0.57, "hydrogen_bonds_accepted": 1}, {"atoms": "Zr6–F8", "group": "F", "length_ang": 1.971, "bond_order": 0.71, "charge": -0.56, "hydrogen_bonds_accepted": 0}, {"atoms": "Zr6–F9", "group": "F", "length_ang": 1.985, "bond_order": 0.67, "charge": -0.59, "hydrogen_bonds_accepted": 0}, {"atoms": "Zr6–F10", "group": "F", "length_ang": 1.974, "bond_order": 0.71, "charge": -0.56, "hydrogen_bonds_accepted": 0}, {"atoms": "Zr6–O13", "group": "OH₂", "length_ang": 2.215, "bond_order": 0.4, "charge": -0.72, "hydrogen_bonds_accepted": 0}, {"atoms": "Zr6–O14", "group": "OH₂", "length_ang": 2.243, "bond_order": 0.36, "charge": -0.73, "hydrogen_bonds_accepted": 0}], "imaginary_modes_counted_as_real_per_cm": ["16i"]}], "barrier": {"at_25_C_kJ_per_mol": {"ωB97M-V": 40.7, "PBE0-D3(BJ)": 43.5, "r²SCAN-D4": 38.6, "LC-ωPBE-D3(BJ)": 43.3, "ωB97M-V in C-PCM": 33.0}, "range_over_the_methods_kJ_per_mol": 10.5, "that_range_as_percent_of_ωB97M-V's_barrier": 26, "by_ωB97M-V_it_runs": "from intermediate 1 to saddle 2", "its_parts_by_ωB97M-V_kJ_per_mol": {"energy_in_a_vacuum": 103.1, "the_continuum": -60.7, "zero_point_energy": -3.1, "thermal_enthalpy": -0.2, "minus_T_times_entropy": 1.6}, "the_same_rise_by_the_structures'_B3LYP-D4_kJ_per_mol": 48.9}, "rates": [{"celsius": 25, "barrier_by_ωB97M-V_kJ_per_mol": 40.7, "log10_of_the_rate_per_second_with_1_mol_per_L_of_etchant_with_its_parts_together": {"ωB97M-V": 5.7, "PBE0-D3(BJ)": 5.2, "r²SCAN-D4": 6.0, "LC-ωPBE-D3(BJ)": 5.2, "ωB97M-V in C-PCM": 7.0}}, {"celsius": 80, "barrier_by_ωB97M-V_kJ_per_mol": 40.9, "log10_of_the_rate_per_second_with_1_mol_per_L_of_etchant_with_its_parts_together": {"ωB97M-V": 6.8, "PBE0-D3(BJ)": 6.4, "r²SCAN-D4": 7.1, "LC-ωPBE-D3(BJ)": 6.4, "ωB97M-V in C-PCM": 8.0}}], "another_path": {"mechanism": "binding first: the metal takes a new group, beside its waters or in place of one, and the bond breaks afterwards", "points": ["the reactants' complex", {"point": "saddle 3", "what": "Between the two ends of its descents, Zr6–F10 forms and H21 moves from F10 to O1.", "unstable_mode_per_cm": "163i", "that_mode_mostly_changes": ["O1–H21", "F10–H21", "Zr6–F10"], "free_energy_at_25_C_kJ_per_mol": {"ωB97M-V": -114.1, "PBE0-D3(BJ)": -71.4, "r²SCAN-D4": -99.4, "LC-ωPBE-D3(BJ)": -96.5, "ωB97M-V in C-PCM": -149.9}, "energy_without_thermal_terms_by_ωB97M-V_kJ_per_mol": -196.6, "centre": "Zr6", "centre's_charge": 1.85, "centre's_neighbours": [{"atoms": "Zr6–O5", "group": "O(Zr), which leaves", "length_ang": 1.981, "bond_order": 0.88, "charge": -0.79, "hydrogen_bonds_accepted": 0}, {"atoms": "Zr6–O4", "group": "OH₂", "length_ang": 2.535, "bond_order": 0.2, "charge": -0.69, "hydrogen_bonds_accepted": 1, "angle_from_the_leaving_atom": 80}, {"atoms": "Zr6–F7", "group": "F", "length_ang": 1.971, "bond_order": 0.72, "charge": -0.56, "hydrogen_bonds_accepted": 0, "angle_from_the_leaving_atom": 112}, {"atoms": "Zr6–F8", "group": "F", "length_ang": 1.99, "bond_order": 0.67, "charge": -0.58, "hydrogen_bonds_accepted": 0, "angle_from_the_leaving_atom": 94}, {"atoms": "Zr6–F9", "group": "F", "length_ang": 2.032, "bond_order": 0.56, "charge": -0.58, "hydrogen_bonds_accepted": 1, "angle_from_the_leaving_atom": 100}, {"atoms": "Zr6–F10", "group": "FH", "length_ang": 2.645, "bond_order": 0.16, "charge": -0.6, "hydrogen_bonds_accepted": 0, "angle_from_the_leaving_atom": 74}, {"atoms": "Zr6–O14", "group": "OH₂", "length_ang": 2.366, "bond_order": 0.27, "charge": -0.71, "hydrogen_bonds_accepted": 0, "angle_from_the_leaving_atom": 160}], "other_changing_bonds": [{"atoms": "O1–H21", "length_ang": 1.241, "bond_order": 0.39}, {"atoms": "F10–H21", "length_ang": 1.118, "bond_order": 0.43}]}, {"point": "intermediate 2", "what": "an intermediate with the bond whole, and a new group other than water on the metal", "molecules": "Zr₂H₁₁O₇F₄⁺ + H₂O", "free_energy_at_25_C_kJ_per_mol": {"ωB97M-V": -178.1, "PBE0-D3(BJ)": -136.7, "r²SCAN-D4": -158.7, "LC-ωPBE-D3(BJ)": -163.0, "ωB97M-V in C-PCM": -212.3}, "energy_without_thermal_terms_by_ωB97M-V_kJ_per_mol": -262.6, "centre": "Zr6", "centre's_charge": 1.84, "centre's_neighbours": [{"atoms": "Zr6–O5", "group": "O(Zr), which leaves", "length_ang": 1.995, "bond_order": 0.83, "charge": -0.78, "hydrogen_bonds_accepted": 0}, {"atoms": "Zr6–F7", "group": "F", "length_ang": 2.054, "bond_order": 0.53, "charge": -0.6, "hydrogen_bonds_accepted": 1, "angle_from_the_leaving_atom": 97}, {"atoms": "Zr6–F8", "group": "F", "length_ang": 1.991, "bond_order": 0.68, "charge": -0.58, "hydrogen_bonds_accepted": 0, "angle_from_the_leaving_atom": 103}, {"atoms": "Zr6–F9", "group": "F", "length_ang": 2.033, "bond_order": 0.58, "charge": -0.59, "hydrogen_bonds_accepted": 1, "angle_from_the_leaving_atom": 91}, {"atoms": "Zr6–F10", "group": "F", "length_ang": 2.054, "bond_order": 0.54, "charge": -0.6, "hydrogen_bonds_accepted": 1, "angle_from_the_leaving_atom": 89}, {"atoms": "Zr6–O14", "group": "OH₂", "length_ang": 2.327, "bond_order": 0.29, "charge": -0.71, "hydrogen_bonds_accepted": 0, "angle_from_the_leaving_atom": 176}]}, {"point": "saddle 4", "what": "Between the two ends of its descents, H18 moves from O13 to O5 and H26 moves from O12 to O13.", "unstable_mode_per_cm": "267i", "that_mode_mostly_changes": ["O5–H18", "O12–H26", "O13–H18"], "free_energy_at_25_C_kJ_per_mol": {"ωB97M-V": -139.8, "PBE0-D3(BJ)": -103.6, "r²SCAN-D4": -127.0, "LC-ωPBE-D3(BJ)": -129.3, "ωB97M-V in C-PCM": -171.1}, "energy_without_thermal_terms_by_ωB97M-V_kJ_per_mol": -218.6, "centre": "Zr6", "centre's_charge": 1.86, "centre's_neighbours": [{"atoms": "Zr6–O5", "group": "O(Zr), which leaves", "length_ang": 2.088, "bond_order": 0.6, "charge": -0.83, "hydrogen_bonds_accepted": 1}, {"atoms": "Zr6–F7", "group": "F", "length_ang": 2.0, "bond_order": 0.65, "charge": -0.6, "hydrogen_bonds_accepted": 0, "angle_from_the_leaving_atom": 91}, {"atoms": "Zr6–F8", "group": "F", "length_ang": 2.009, "bond_order": 0.64, "charge": -0.6, "hydrogen_bonds_accepted": 0, "angle_from_the_leaving_atom": 164}, {"atoms": "Zr6–F9", "group": "F", "length_ang": 1.985, "bond_order": 0.69, "charge": -0.58, "hydrogen_bonds_accepted": 0, "angle_from_the_leaving_atom": 97}, {"atoms": "Zr6–F10", "group": "F", "length_ang": 2.065, "bond_order": 0.51, "charge": -0.59, "hydrogen_bonds_accepted": 1, "angle_from_the_leaving_atom": 89}, {"atoms": "Zr6–O14", "group": "OH₂", "length_ang": 2.277, "bond_order": 0.34, "charge": -0.72, "hydrogen_bonds_accepted": 0, "angle_from_the_leaving_atom": 83}], "other_changing_bonds": [{"atoms": "O5–H18", "length_ang": 1.381, "bond_order": 0.27}, {"atoms": "O12–H26", "length_ang": 1.632, "bond_order": 0.14}, {"atoms": "O13–H18", "length_ang": 1.099, "bond_order": 0.54}]}, "intermediate 1", "saddle 2", "the products' complex"], "barrier_at_25_C_kJ_per_mol": {"ωB97M-V": 40.7, "PBE0-D3(BJ)": 43.5, "r²SCAN-D4": 38.6, "LC-ωPBE-D3(BJ)": 43.3, "ωB97M-V in C-PCM": 41.2}}, "net_reaction": {"about": "That bond's reaction with the neutral reagent, between separate molecules in the continuum with no explicit water, each at 1 mol/L but for water, which is pure. Against eight measured equilibria, ωB97M-V's net reactions are 28 kJ/mol (109%) too favourable for the four in which HF replaces a borate's OH, and 6 (47%) off on average for the rest. Against the NBS tables (Wagman et al., J. Phys. Chem. Ref. Data 11, Suppl. 2, 1982), ωB97M-V in SMD hydrates a lone HF 14 kJ/mol (43%) too weakly, and a water 4 kJ/mol (16%) too strongly, which by itself makes the side with HF too high.", "smiles": "F + [OH][Zr]([OH])([OH])[O][Zr]([F])([F])[F] >> [F][Zr]([F])([F])[F] + [OH][Zr]([OH])([OH])[OH]", "free_energy_at_25_C_kJ_per_mol": {"ωB97M-V": -32.4, "PBE0-D3(BJ)": -28.5, "r²SCAN-D4": -33.6, "LC-ωPBE-D3(BJ)": -34.3, "CCSD(T)": -24.2, "ωB97M-V in C-PCM": -22.2}, "energy_without_thermal_terms_by_ωB97M-V_kJ_per_mol": -16.4}, "other_saddles_or_held_points": {"about": "These are the structures' own B3LYP-D4 energies, with no thermal terms, above the reactants' complex. None is on the paths above.", "list": [{"between": ["intermediate 1", "an intermediate with the bond whole, and a new group other than water on the metal"], "is_a_saddle": true, "energy_kJ_per_mol": 12.5, "changing_bonds_ang": ["O–H 1.24", "O–H 1.64", "O–H 1.19"]}, {"between": ["the products' complex", "an intermediate with the bond whole, and a new group other than water on the metal"], "is_a_saddle": true, "energy_kJ_per_mol": 21.4, "changing_bonds_ang": ["O–Zr 3.04"]}]}, "starts_in_the_search": 11036, "series": ["MF₃–OM(OH)₃, in which what changes is the element M", "ZrF₃–OZr(OH)₃ with each etchant"], "structures_ang": {"the separate cluster": ["O -1.064 2.371 -0.874", "Zr -0.088 0.650 -0.925", "O -1.231 -0.788 -1.661", "O 1.589 0.821 -1.964", "O 0.393 0.141 0.952", "Zr 0.388 -1.192 2.327", "F 1.721 -0.667 3.659", "F -1.405 -1.240 3.106", "F 0.851 -2.907 1.510", "H -1.954 2.585 -1.188", "H -1.088 -1.344 -2.441", "H 1.889 1.569 -2.501"], "the reactants' complex": ["O -0.557 -0.783 -2.475", "Zr 0.619 -1.382 -0.794", "O -0.088 -3.556 -0.749", "O -0.394 3.546 2.249", "O 0.986 0.485 -0.365", "Zr 0.508 1.825 1.006", "F -1.322 1.069 1.516", "F 2.039 3.090 1.004", "F 1.280 0.694 2.488", "F -1.384 1.454 -2.555", "O 2.207 -2.036 -1.712", "O -1.362 -1.294 0.358", "O 1.443 -1.777 1.291", "O -0.515 2.851 -0.686", "H -1.038 -1.381 -3.068", "H 0.491 -4.298 -0.986", "H -1.341 3.624 2.450", "H 1.150 -2.547 1.806", "H 2.741 -2.784 -2.007", "H -0.834 -3.920 -0.245", "H -0.958 0.224 -2.537", "H -0.023 4.443 2.278", "H -1.476 -0.437 0.845", "H -1.582 -2.000 0.987", "H -1.123 3.589 -0.524", "H 1.418 -0.995 1.890", "H -0.885 2.296 -1.465"], "saddle 1": ["O -2.266 0.451 -2.698", "Zr -1.175 0.175 -1.112", "O -2.543 0.007 0.410", "O -1.343 2.486 -0.863", "O 0.330 0.480 0.436", "Zr 0.884 -0.736 2.096", "F 2.191 -1.930 2.983", "F -0.605 -1.950 2.476", "F 1.004 0.543 3.583", "F -1.672 0.621 2.571", "O 2.905 0.207 1.427", "O -0.618 -1.756 -1.321", "O 0.625 0.846 -2.393", "O 1.328 -2.143 0.364", "H -2.559 0.958 -3.464", "H -3.498 0.119 0.294", "H -1.170 3.047 -1.637", "H 0.593 0.679 -3.349", "H 3.076 0.292 0.474", "H 0.810 1.322 0.373", "H 3.721 -0.148 1.818", "H -0.897 2.915 -0.114", "H -0.634 -2.259 -2.148", "H 0.614 -2.106 -0.351", "H -2.096 0.367 1.675", "H 1.515 0.591 -2.099", "H 1.481 -3.078 0.572"], "intermediate 1": ["O 1.308 -1.555 -0.684", "Zr -0.344 -0.601 -1.281", "O 0.700 1.223 -1.911", "O -1.622 -2.092 -0.206", "O -0.639 0.559 0.487", "Zr -0.138 0.189 2.584", "F -1.676 1.236 3.231", "F -1.160 -1.548 2.329", "F 0.532 -0.266 4.391", "F 1.086 1.778 2.387", "O -2.360 0.438 -1.740", "O -0.559 -1.232 -3.106", "O 2.058 2.458 -0.077", "O 1.609 -1.040 1.845", "H 1.824 -2.251 -1.115", "H 1.234 1.741 -1.217", "H -1.548 -3.031 -0.443", "H 2.038 3.425 -0.143", "H -2.953 0.724 -1.026", "H -0.937 1.471 0.340", "H -2.924 0.128 -2.467", "H -1.535 -2.029 0.781", "H -1.003 -1.164 -3.961", "H 1.602 -1.293 0.868", "H 1.187 1.241 -2.750", "H 1.706 2.249 0.817", "H 2.511 -0.758 2.067"], "saddle 2": ["O -0.474 0.728 -3.098", "Zr 0.288 0.648 -1.302", "O -0.128 2.881 -1.234", "O 1.008 1.283 0.755", "O -1.285 -0.061 -0.243", "Zr -1.007 -1.879 2.209", "F -0.416 -3.675 2.799", "F -1.639 -1.720 4.076", "F -2.676 -2.407 1.292", "F 0.631 -0.711 2.407", "O 1.271 -1.106 -1.310", "O 2.356 1.502 -1.888", "O -1.974 0.227 2.220", "O 0.109 -2.687 0.414", "H -0.914 1.282 -3.755", "H 0.286 3.468 -0.581", "H 0.936 0.576 1.448", "H -2.915 0.283 2.450", "H 0.621 -3.500 0.541", "H -2.030 -0.473 -0.707", "H 2.164 -1.327 -1.611", "H 3.007 0.914 -2.305", "H 2.410 2.352 -2.355", "H 0.602 -2.117 -0.257", "H -0.225 3.392 -2.055", "H 1.887 1.685 0.837", "H -1.890 0.445 1.252"], "the products' complex": ["O -1.330 0.833 0.973", "Zr -1.362 -0.852 -0.130", "O 0.019 0.124 -1.608", "O -2.809 0.046 -1.670", "O 0.216 -1.711 0.806", "Zr 2.856 1.608 1.002", "F 2.398 0.579 -0.694", "F 3.270 3.335 0.147", "F 3.006 2.208 2.889", "F 4.700 0.905 0.950", "O -2.906 -1.827 0.537", "O -1.187 -2.542 -1.703", "O 1.902 -0.156 1.944", "O 0.749 2.377 0.946", "H -2.039 1.159 1.547", "H 0.035 -0.103 -2.550", "H -3.596 -0.455 -1.940", "H 1.248 -0.798 1.490", "H -3.737 -2.290 0.375", "H -0.075 1.784 0.969", "H -1.990 -2.988 -2.020", "H -2.489 0.510 -2.461", "H -0.607 -2.438 -2.475", "H 0.544 -2.609 0.654", "H 0.955 0.289 -1.314", "H 1.706 -0.160 2.894", "H 0.521 3.174 0.442"], "saddle 3": ["O -0.406 -0.453 -2.706", "Zr 0.668 -1.273 -1.089", "O -0.137 -3.409 -1.198", "O 0.372 0.657 2.263", "O 1.088 0.573 -0.578", "Zr 0.205 2.156 0.224", "F 0.398 3.755 -0.912", "F 1.818 2.731 1.237", "F -1.641 1.389 0.589", "F -1.015 1.735 -2.084", "O 2.300 -1.972 -1.907", "O -1.436 -1.177 -0.113", "O 1.174 -1.708 1.079", "O -0.745 3.595 1.844", "H -1.095 -0.942 -3.182", "H -0.961 -3.749 -0.814", "H 1.011 1.001 2.909", "H 0.854 -2.519 1.506", "H 2.746 -2.759 -2.245", "H 0.402 -4.173 -1.459", "H -0.770 0.700 -2.428", "H -0.465 0.569 2.748", "H -1.651 -0.254 0.171", "H -1.579 -1.737 0.666", "H -1.705 3.744 1.830", "H 0.907 -0.946 1.653", "H -0.338 4.463 1.997"], "intermediate 2": ["O 1.289 -1.419 -1.763", "Zr 0.922 -1.288 0.447", "O -1.275 -1.280 -0.163", "O 0.423 -3.513 0.177", "O 1.079 0.620 0.129", "Zr 0.201 2.039 -0.964", "F -1.631 1.126 -1.132", "F 1.652 3.380 -1.212", "F -0.519 2.953 0.703", "F 0.725 1.016 -2.666", "O 2.634 -1.838 1.186", "O -0.034 -1.038 2.412", "O -1.255 1.230 2.696", "O -0.941 3.571 -2.293", "H 0.988 -2.172 -2.297", "H -1.567 -0.402 -0.526", "H 1.110 -4.200 0.197", "H -1.006 1.865 1.986", "H 3.174 -2.497 1.639", "H -1.956 -1.580 0.459", "H 1.095 -0.585 -2.265", "H -0.290 -3.838 -0.397", "H -0.534 -0.160 2.547", "H 0.486 -1.209 3.214", "H -0.642 4.489 -2.392", "H -2.219 1.147 2.639", "H -1.910 3.584 -2.360"], "saddle 4": ["O 1.366 1.756 0.274", "Zr 0.254 -0.086 0.949", "O 1.798 -0.061 2.653", "O -0.592 1.569 2.260", "O -0.885 0.086 -0.672", "Zr -0.594 0.431 -2.710", "F -1.884 -1.022 -3.186", "F 0.134 0.450 -4.582", "F -1.965 1.849 -2.928", "F 0.817 1.862 -2.233", "O 1.531 -1.402 0.134", "O -1.124 -1.239 1.904", "O -2.935 -1.031 0.089", "O 1.045 -1.127 -2.446", "H 1.265 1.900 -0.709", "H 1.620 0.317 3.530", "H -1.087 1.363 3.070", "H -2.103 -0.505 -0.399", "H 2.373 -1.745 0.465", "H 2.469 -0.754 2.768", "H 2.307 1.847 0.494", "H -0.102 2.391 2.425", "H -1.316 -1.262 2.853", "H -3.129 -1.843 -0.413", "H 1.349 -1.313 -1.508", "H -2.438 -1.298 0.938", "H 1.827 -1.134 -3.019"]}, "run_times": ["search by a learned potential (OrbMol-v2) plus a model of solvation (27 atoms): 791 s on 32 vCPUs (AMD EPYC).", "convergence of saddles, with the descents to their ends, by B3LYP-D4 in C-PCM water, in PySCF, 12 runs (27 atoms): 742 to 1,839 s each on 16 vCPUs (AMD EPYC, Intel Xeon).", "relaxation of the lowest candidates by B3LYP-D4 in C-PCM water, in PySCF, 5 runs (27 atoms): 612 to 1,114 s each on 16 vCPUs (AMD EPYC, Intel Xeon).", "search by a learned potential (OrbMol-v2) plus a model of solvation, 5 runs (12 to 27 atoms): 78 to 2,297 s each on 16 vCPUs (AMD EPYC, Intel Xeon).", "vibrations by B3LYP-D4 in C-PCM water, in PySCF, 11 runs (27 atoms): 619 to 1,155 s each on 32 vCPUs (AMD EPYC, Intel Xeon).", "def2-TZVPD single points in PySCF, in four functionals in SMD water, and in ωB97M-V also in C-PCM and a vacuum, 14 runs (27 atoms): 823 to 1,258 s each on 8 vCPUs (AMD EPYC, Intel Xeon).", "relaxation of the lowest candidates by B3LYP-D4 in C-PCM water, in PySCF (12 atoms): 919 s on 8 vCPUs (AMD EPYC).", "vibrations by B3LYP-D4 in C-PCM water, in PySCF (12 atoms): 248 s on 16 vCPUs (AMD EPYC).", "relaxation of the lowest candidates by B3LYP-D4 in C-PCM water, in PySCF, 8 runs (2 to 15 atoms): 12 to 165 s each on 4 vCPUs (AMD EPYC, Intel Xeon).", "vibrations by B3LYP-D4 in C-PCM water, in PySCF, 4 runs (2 to 15 atoms): 7 to 311 s each on 4 vCPUs (AMD EPYC).", "search by a learned potential (OrbMol-v2) plus a model of solvation, 3 runs (2 to 9 atoms): 11 to 228 s each on 4 vCPUs (AMD EPYC).", "def2-TZVPD single points in PySCF, in four functionals in SMD water, and in ωB97M-V also in C-PCM and a vacuum, 5 runs (2 to 15 atoms): 11 to 476 s each on 4 vCPUs (AMD EPYC)."]}